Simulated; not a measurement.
{"formula": "Pb2As3O6Br", "space_group": "P2_1/m", "property": "refractive index and optical absorption", "method": {"name": "r²SCAN by independent particles, moved to HSE06's gap, without excitons, local fields, phonons or spin–orbit coupling", "program": "dft", "known_error": "In our tests on 54 crystals with direct gaps over 1.2 eV, it missed the refractive index measured below the gap by 3% on average, while Abbe numbers were about a quarter too high, and absorption near the edge was often only half the measured."}, "notes": ["If p, d or f levels of Pb form a band edge, spin–orbit coupling mixes them, which can brighten a weak or forbidden transition, though not one that parity forbids, and can shrink the spread between polarisations.", "The onsets share the error of HSE06's gap. In our tests on ten halides of Tl or Pb, HSE06 without spin–orbit coupling missed the measured gap by 0.3 eV on average, either way.", "In our tests on five halides of Tl or Pb, HSE06's gap with the coupling was 0.4 to 1.0 eV narrower than the measured one.", "Coordinates of k are in the reciprocal axes of the conventional cell.", "The remaining notes are on the crystal's structure and ground state.", "The gap in r²SCAN is typically 20 to 30% too narrow, by our tests.", "With spin–orbit coupling a gap in r²SCAN is usually too narrow, so it needn't be nearer the real one than the gap without."], "caution": "Some of these results are doubtful; see the notes after them.", "structure": {"cell": {"a": 8.344, "b": 5.378, "c": 10.776, "beta": 107.48}, "sites": [["Pb", "2e", 0.0315, 0.25, 0.221], ["Pb", "2e", 0.157, 0.25, 0.6076], ["As", "2e", 0.6002, 0.25, 0.1845], ["As", "2e", 0.6037, 0.25, 0.8352], ["As", "2e", 0.7346, 0.25, 0.5831], ["O", "2e", 0.7655, 0.25, 0.7597], ["O", "2e", 0.7998, 0.25, 0.2977], ["O", "4f", 0.1185, 0.509, 0.4087], ["O", "4f", 0.4809, 0.0032, 0.7368], ["Br", "2e", 0.1919, 0.25, 0.9236]], "relaxed_in": "r²SCAN", "starting_structure": "a calculated one from the Materials Project"}, "values": {"refractive_index_at_long_wavelengths": 2.04, "electronic_permittivity": 4.17, "refractive_index_at_589_nm": 2.1, "refractive_index_at_589_nm_by_polarisation": {"at 46° from a": 2.07, "at 29° from c": 2.1, "along b": 2.14}, "birefringence_at_long_wavelengths": 0.06, "birefringence_at_589_nm": 0.066, "abbe_number": 24, "onset_of_direct_absorption_at_1_per_μm_eV": 4.5, "onset_above_band_gap_eV": 0.13, "onset_of_direct_absorption_at_10_per_μm_eV": 4.97, "direct_absorption_at_589_nm_per_μm": 0, "efficiency_of_an_ideal_solar_cell_0.5_μm_thick_by_direct_absorption_percent": 0.0}, "ground_state": {"method": "r²SCAN", "program": "dft", "energy_above_hull_meV_per_atom": 0, "magnetic_order": "none"}, "notes_on_the_results": {"notes": ["Every transition is moved up by 0.68 eV, which makes the least direct gap 4.41 eV, as in HSE06. The band gap in HSE06 is 4.37 eV, and without phonons nothing is absorbed between the two.", "The transition across r²SCAN's least direct gap, at a point near k = (0.34, 0, −0.62), is weak: its Kane energy 2|p|²/m is 0.37 eV, as a mean over polarisations. The first transition at that point whose mean Kane energy is 1 eV or more lies 1.03 eV higher.", "Some polarisation reaches 1 per μm at 4.41 eV, and at 4.88 eV all of them do, a spread of 0.47 eV. The first polarisation lies nearly perpendicular to the ab plane and the last along b, 90° apart.", "Up to 11 eV, the mean ε₂, smoothed by 0.1 eV, has a peak of 6.8 at 7.1 eV.", "Spin–orbit coupling, which is left out, narrows the least direct gap by 0.29 eV, and may move the onsets by as much."]}, "run_times": {"this_property": ["HSE06 single point with band energies (24 atoms, 12 k-points, bands at 9 k-points): 42 s on 16 vCPUs (AMD EPYC).", "r²SCAN single point with independent-particle optics, 2 runs (24 atoms, 36 k-points): 48 s (1 k-point for the optics, 48 empty bands) and 26 min (90 empty bands, k·p interpolation between the k-points) on 4 vCPUs (AMD EPYC).", "Together these used 1.9 vCPU-hours."]}}